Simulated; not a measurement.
{"series": "RhCl(PF3)2* + Al* → Rh(PF3)2* + AlCl* on Rh(211)", "what_changes": "the layer that covers the face", "about": "These values are gathered from the members' own records, and the series may have further members that aren't given here. A pair of members is compared in the methods that have both. The methods disagree on it if two put it in opposite orders, each by more than any stated margin, and it's otherwise too close to tell if one is within that margin. Signs are counted likewise. A percentage is null where the mean size is within the margin. Agreement between methods doesn't show that they're right.", "quantities": [{"quantity": "the top above the reactants, in eV", "methods_and_checks": ["Plane-wave PAW DFT. rev-vdW-DF2 made the structures and vibrations, from starts that learned potentials proposed, and r²SCAN+rVV10, optB88-vdW and RPBE are single points on those structures. optB88-vdW is close kin to rev-vdW-DF2, so their agreement shows little. RPBE has no dispersion, so it binds large fragments too weakly, to the slab and to each other. A star marks what is adsorbed. Energies are electronic, with no zero-point energy unless they say so. PET-MAD ran with D3 dispersion. A covered cell keeps its whole layer, and no barrier to getting through that is counted. Against 15 barriers of small molecules on Ru, Rh, Ir and NiAl, derived from measurements (three are those of functionals that match molecular beams, one of them RPBE), the mean absolute error was 0.41 eV (46% of the mean size) in rev-vdW-DF2, 0.50 (55%) in r²SCAN+rVV10, 0.35 (39%) in optB88-vdW and 0.16 (18%) in RPBE. On average rev-vdW-DF2 put the 7 from the gas 0.56 eV (77%) too low, the 5 splittings on the surface 0.29 eV (31%) too low and the 3 recombinations 0.28 eV (22%) too high. In rev-vdW-DF2, 29 differences between them of over 0.2 eV (0.87 on average) were 58% off, and 86% had the right sign. So rev-vdW-DF2 missed our pass mark (0.2 eV and 25%, with differences under 50% off and 85% right in sign). RPBE met it. Trends between faces are barely tested. No measured case had a halogen, a precursor or a large ligand, or was on Mo or a silicide. That check is of clean faces. Among spectators only two values were checked, water's binding among O on Ru and CO's barrier to burning among O on Rh (with 0.44 of a layer, against the measured 0.5), and the mean absolute error was 0.18 eV (20% of the mean size) in rev-vdW-DF2, 0.33 (37%) in r²SCAN+rVV10, 0.18 (21%) in optB88-vdW and 0.27 (30%) in RPBE. These are too few for a pass."], "members": [{"member": "none", "note": "The Rh–Cl distance is already 2.94 Å in the minimum before this saddle, which is past what counts as a bond. ", "r²SCAN+rVV10": 0.79, "optB88-vdW": 0.7, "RPBE": 0.73}, {"member": "Al*, 10 in the cell, or 5.6 a nm²", "note": "Its own record lists doubts.", "rev-vdW-DF2": 0.0, "r²SCAN+rVV10": 0.03, "optB88-vdW": -0.03, "RPBE": 0.04}]}]}